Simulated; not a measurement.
{"formula": "SrCaPd4Ge2", "space_group": "P-6m2", "property": "electric field gradients and quadrupole couplings", "method": {"name": "r²SCAN", "program": "our DFT code", "known_error": "In our tests on 74 crystals, 83 quadrupole couplings of various elements lay typically 10% from the measured ones, and within 25% four times in five, though small ones can be far off."}, "notes": ["The gradients are for atoms at rest. Vzz is the tensor's principal value of largest size. A coupling is the size of eQVzz/h, for the isotope's tabulated quadrupole moment Q (Stone, IAEA, INDC(NDS)-0833, 2021). A site's number counts its element's sites in the structure's order."], "caution": "Some of these results are doubtful; see the notes after them.", "values": {"sites": {"Sr": {"Vzz_1e21_V_per_m2": -7.59, "asymmetry": 0.0, "isotope": "87Sr", "quadrupole_coupling_size_MHz": 56.0, "highest_NQR_line_MHz": 9.33}, "Ca": {"Vzz_1e21_V_per_m2": -2.62, "asymmetry": 0.0, "Vzz_axis": "along c (towards a neighbouring Pd)", "isotope": "43Ca", "quadrupole_coupling_size_MHz": 2.58, "highest_NQR_line_MHz": 0.553}, "Pd1": {"Vzz_1e21_V_per_m2": 6.68, "asymmetry": 0.0, "isotope": "105Pd", "quadrupole_coupling_size_MHz": 107, "highest_NQR_line_MHz": 32.0}, "Pd2": {"Vzz_1e21_V_per_m2": 9.18, "asymmetry": 0.0, "isotope": "105Pd", "quadrupole_coupling_size_MHz": 146, "highest_NQR_line_MHz": 43.9}, "Ge": {"Vzz_1e21_V_per_m2": 10.0, "asymmetry": 0.0, "isotope": "73Ge", "quadrupole_coupling_size_MHz": 47.4, "highest_NQR_line_MHz": 7.9}}}, "structure": {"cell": {"a": 4.355, "c": 10.067}, "sites": [["Sr", "1a", 0, 0, 0], ["Ca", "1d", "1/3", "2/3", 0.5], ["Pd", "2g", 0, 0, 0.3145], ["Pd", "2h", "1/3", "2/3", 0.2071], ["Ge", "2i", "2/3", "1/3", 0.2606]], "relaxed_in": "r²SCAN", "starting_structure": "a calculated one from the Open Quantum Materials Database"}, "ground_state": {"method": "r²SCAN", "program": "our DFT code", "energy_above_hull_meV_per_atom": 66, "magnetic_order": "none"}, "notes_on_the_results": {"notes": ["The gradient at Pd1 and Pd2 is what is left of large parts that cancel. In our repeats of gradients over 0.3 × 10²¹ V/m² that passed our other checks, our DFT code's and VASP's sizes differed by over a quarter at 3 of 36 sites of Pd and 12 of 55 of Pt.", "At Sr, Pd1, Pd2 and Ge, a coarser mesh of k-points may change the gradient by up to a quarter, or by 0.04 × 10²¹ V/m² where it is small."]}, "run_times": {"this_property": ["Our DFT code, r²SCAN single point with electric field gradients (8 atoms, 2,888 k-points): 19 s on 16 vCPUs (AMD EPYC).", "Our DFT code, r²SCAN single point with electric field gradients (8 atoms, 1,575 k-points): 29 s on 4 vCPUs (AMD EPYC).", "Together these used 7.0 vCPU-minutes."]}}